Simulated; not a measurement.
{"series": "Cd on In in InSb", "what_changes": "the dopant's concentration, and with it the shape of its ordered array", "about": "These values are gathered from the members' own records, and the series may have further members that aren't given here. A pair of members is compared in the methods that have both. The methods disagree on it if two put it in opposite orders, each by more than any stated margin, and it's otherwise too close to tell if one is within that margin. Signs are counted likewise. A percentage is null where the mean size is within the margin. Agreement between methods doesn't show that they're right.", "quantities": [{"quantity": "free electrons for each dopant, with holes negative", "methods_and_checks": ["Plane-wave PAW calculations in VASP 6.6.1 (our patched build) of ordered supercells with the undoped lattice, on r²SCAN's structures (with rVV10 in a layered host), with no spin–orbit coupling. Our own script unfolds their bands onto the host's."], "members": [{"member": "1.56% of the In sites (2.3×10²⁰ cm⁻³)", "r²SCAN": -1.0, "TASK": -1.0, "LAK": -1.0}, {"member": "3.12% of the In sites (4.5×10²⁰ cm⁻³)", "HSE06": -1.0, "r²SCAN": -1.0, "TASK": -1.0, "LAK": -1.0}, {"member": "6.25% of the In sites (9.0×10²⁰ cm⁻³)", "HSE06": -1.0, "r²SCAN": -1.0, "TASK": -1.0, "LAK": -1.0}], "agreement": {"margin": 0.15, "all methods": {"on_each_member's_sign": {"agree": 3, "disagree": 0}, "on_each_pair's_order": {"agree": 0, "disagree": 0, "too_close_to_tell": 3}}, "TASK against r²SCAN": {"on_each_member's_sign": {"agree": 3, "disagree": 0}, "on_each_pair's_order": {"agree": 0, "disagree": 0, "too_close_to_tell": 3}, "mean_difference": 0.0, "mean_absolute_difference_as_percent_of_the_mean_size": 0.0, "mean_absolute_difference_in_changes_between_members_as_percent_of_their_mean_size": null}, "LAK against r²SCAN": {"on_each_member's_sign": {"agree": 3, "disagree": 0}, "on_each_pair's_order": {"agree": 0, "disagree": 0, "too_close_to_tell": 3}, "mean_difference": 0.0, "mean_absolute_difference_as_percent_of_the_mean_size": 0.0, "mean_absolute_difference_in_changes_between_members_as_percent_of_their_mean_size": null}, "HSE06 against r²SCAN": {"on_each_member's_sign": {"agree": 2, "disagree": 0}, "on_each_pair's_order": {"agree": 0, "disagree": 0, "too_close_to_tell": 1}, "mean_difference": 0.0, "mean_absolute_difference_as_percent_of_the_mean_size": 0.0, "mean_absolute_difference_in_changes_between_members_as_percent_of_their_mean_size": null}}}, {"quantity": "the change in the gap between the host's band edges, at the undoped lattice, in eV", "methods_and_checks": ["Plane-wave PAW calculations in VASP 6.6.1 (our patched build) of ordered supercells with the undoped lattice, on r²SCAN's structures (with rVV10 in a layered host), with no spin–orbit coupling. Our own script unfolds their bands onto the host's. None of these functionals has the carriers' dynamical screening, which narrows a real doped crystal's gap, and only the hybrid has part of their exchange. The gap's narrowing by carriers missed our check: for Si in β-Ga₂O₃ and Zn in GaAs, HSE06 gave only about 12% of that inferred from measurements, and the meta-GGAs about 5%. For 11 isovalent dopants in tetrahedral hosts and In₂O₃, HSE06's change of gap, with the lattice free, always had the measured sign, and a median error of 0.02 eV, or 18% (15 to 34% in the meta-GGAs). It missed our check on the differences between one host's dopants. The array's shape matters. For 147 dopants in two shapes of cell, scaled to one concentration, r²SCAN's change of gap differed by a median of 0.012 eV (28% of it), and for one in ten by over 0.04 eV, or more than its own size. The edges are the host's own, at Γ and at Γ, and each is the mean of any states that the dopant splits, at one k-point of the cell. Its own states, a split-off one or another valley may lie further into the gap."], "members": [{"member": "1.56% of the In sites (2.3×10²⁰ cm⁻³)", "r²SCAN": -0.004, "TASK": -0.004, "LAK": -0.01}, {"member": "3.12% of the In sites (4.5×10²⁰ cm⁻³)", "HSE06": -0.008, "r²SCAN": 0.005, "TASK": 0.007, "LAK": -0.005}, {"member": "6.25% of the In sites (9.0×10²⁰ cm⁻³)", "HSE06": 0.008, "r²SCAN": 0.026, "TASK": 0.031, "LAK": 0.008}], "agreement": {"margin": 0.01, "all methods": {"on_each_member's_sign": {"agree": 0, "disagree": 0, "too_close_to_tell": 3}, "on_each_pair's_order": {"agree": 2, "disagree": 0, "too_close_to_tell": 1}}, "TASK against r²SCAN": {"on_each_member's_sign": {"agree": 1, "disagree": 0, "too_close_to_tell": 2}, "on_each_pair's_order": {"agree": 2, "disagree": 0, "too_close_to_tell": 1}, "mean_difference": 0.00233, "mean_absolute_difference_as_percent_of_the_mean_size": 20.0, "mean_absolute_difference_in_changes_between_members_as_percent_of_their_mean_size": 16.7}, "LAK against r²SCAN": {"on_each_member's_sign": {"agree": 0, "disagree": 0, "too_close_to_tell": 3}, "on_each_pair's_order": {"agree": 2, "disagree": 0, "too_close_to_tell": 1}, "mean_difference": -0.0113, "mean_absolute_difference_as_percent_of_the_mean_size": 97.1, "mean_absolute_difference_in_changes_between_members_as_percent_of_their_mean_size": 40.0}, "HSE06 against r²SCAN": {"on_each_member's_sign": {"agree": 0, "disagree": 0, "too_close_to_tell": 2}, "on_each_pair's_order": {"agree": 1, "disagree": 0}, "mean_difference": -0.0155, "mean_absolute_difference_as_percent_of_the_mean_size": 100.0, "mean_absolute_difference_in_changes_between_members_as_percent_of_their_mean_size": 23.8}}}, {"quantity": "the change in the gap once the lattice is free, in eV", "methods_and_checks": ["Plane-wave PAW calculations in VASP 6.6.1 (our patched build) of ordered supercells with the undoped lattice, on r²SCAN's structures (with rVV10 in a layered host), with no spin–orbit coupling. Our own script unfolds their bands onto the host's. None of these functionals has the carriers' dynamical screening, which narrows a real doped crystal's gap, and only the hybrid has part of their exchange. The gap's narrowing by carriers missed our check: for Si in β-Ga₂O₃ and Zn in GaAs, HSE06 gave only about 12% of that inferred from measurements, and the meta-GGAs about 5%. For 11 isovalent dopants in tetrahedral hosts and In₂O₃, HSE06's change of gap, with the lattice free, always had the measured sign, and a median error of 0.02 eV, or 18% (15 to 34% in the meta-GGAs). It missed our check on the differences between one host's dopants. The array's shape matters. For 147 dopants in two shapes of cell, scaled to one concentration, r²SCAN's change of gap differed by a median of 0.012 eV (28% of it), and for one in ten by over 0.04 eV, or more than its own size. The edges are the host's own, at Γ and at Γ, and each is the mean of any states that the dopant splits, at one k-point of the cell. Its own states, a split-off one or another valley may lie further into the gap. To that is added the undoped host's change of gap, in r²SCAN, under the strain that would free the doped cell."], "members": [{"member": "1.56% of the In sites (2.3×10²⁰ cm⁻³)", "r²SCAN": 0.002, "TASK": 0.002, "LAK": -0.004}, {"member": "3.12% of the In sites (4.5×10²⁰ cm⁻³)", "HSE06": 0.002, "r²SCAN": 0.015, "TASK": 0.017, "LAK": 0.005}, {"member": "6.25% of the In sites (9.0×10²⁰ cm⁻³)", "HSE06": 0.029, "r²SCAN": 0.046, "TASK": 0.051, "LAK": 0.028}], "agreement": {"margin": 0.01, "all methods": {"on_each_member's_sign": {"agree": 1, "disagree": 0, "too_close_to_tell": 2}, "on_each_pair's_order": {"agree": 2, "disagree": 0, "too_close_to_tell": 1}}, "TASK against r²SCAN": {"on_each_member's_sign": {"agree": 2, "disagree": 0, "too_close_to_tell": 1}, "on_each_pair's_order": {"agree": 3, "disagree": 0}, "mean_difference": 0.00233, "mean_absolute_difference_as_percent_of_the_mean_size": 11.1, "mean_absolute_difference_in_changes_between_members_as_percent_of_their_mean_size": 11.4}, "LAK against r²SCAN": {"on_each_member's_sign": {"agree": 1, "disagree": 0, "too_close_to_tell": 2}, "on_each_pair's_order": {"agree": 2, "disagree": 0, "too_close_to_tell": 1}, "mean_difference": -0.0113, "mean_absolute_difference_as_percent_of_the_mean_size": 54.0, "mean_absolute_difference_in_changes_between_members_as_percent_of_their_mean_size": 27.3}, "HSE06 against r²SCAN": {"on_each_member's_sign": {"agree": 1, "disagree": 0, "too_close_to_tell": 1}, "on_each_pair's_order": {"agree": 1, "disagree": 0}, "mean_difference": -0.015, "mean_absolute_difference_as_percent_of_the_mean_size": 49.2, "mean_absolute_difference_in_changes_between_members_as_percent_of_their_mean_size": 12.9}}}, {"quantity": "the Fermi level's depth into the valence band, in eV", "methods_and_checks": ["Plane-wave PAW calculations in VASP 6.6.1 (our patched build) of ordered supercells with the undoped lattice, on r²SCAN's structures (with rVV10 in a layered host), with no spin–orbit coupling. Our own script unfolds their bands onto the host's. The rise of the absorption edge, or of the Fermi level over the valence edge, missed our check: for 10 donors in oxides and GaN, HSE06's was always above the measured one, by a median of 0.24 eV, or 82%, and the meta-GGAs' by 0.23 to 0.29 eV. It had the right order in 39 of the 41 pairs of one lab's samples that differ by over 0.05 eV. Between two shapes of cell, for 120 donors and acceptors in r²SCAN, the dopant's effect on the Fermi level differed by a median of 0.006 eV (2% of its depth), and for one in ten by over 0.04 eV (9%). Its effect on the mass differed by under 4% of the mass for nine in ten."], "members": [{"member": "1.56% of the In sites (2.3×10²⁰ cm⁻³)", "r²SCAN": 0.126, "TASK": 0.132, "LAK": 0.124}, {"member": "3.12% of the In sites (4.5×10²⁰ cm⁻³)", "HSE06": 0.201, "r²SCAN": 0.195, "TASK": 0.205, "LAK": 0.193}, {"member": "6.25% of the In sites (9.0×10²⁰ cm⁻³)", "HSE06": 0.303, "r²SCAN": 0.292, "TASK": 0.307, "LAK": 0.288}], "agreement": {"margin": 0.03, "all methods": {"on_each_member's_sign": {"agree": 3, "disagree": 0}, "on_each_pair's_order": {"agree": 3, "disagree": 0}}, "TASK against r²SCAN": {"on_each_member's_sign": {"agree": 3, "disagree": 0}, "on_each_pair's_order": {"agree": 3, "disagree": 0}, "mean_difference": 0.0103, "mean_absolute_difference_as_percent_of_the_mean_size": 5.1, "mean_absolute_difference_in_changes_between_members_as_percent_of_their_mean_size": 5.4}, "LAK against r²SCAN": {"on_each_member's_sign": {"agree": 3, "disagree": 0}, "on_each_pair's_order": {"agree": 3, "disagree": 0}, "mean_difference": -0.00267, "mean_absolute_difference_as_percent_of_the_mean_size": 1.3, "mean_absolute_difference_in_changes_between_members_as_percent_of_their_mean_size": 1.2}, "HSE06 against r²SCAN": {"on_each_member's_sign": {"agree": 2, "disagree": 0}, "on_each_pair's_order": {"agree": 1, "disagree": 0}, "mean_difference": 0.0085, "mean_absolute_difference_as_percent_of_the_mean_size": 3.5, "mean_absolute_difference_in_changes_between_members_as_percent_of_their_mean_size": 5.2}}}, {"quantity": "the holes' optical mass, in free electron masses", "methods_and_checks": ["Plane-wave PAW calculations in VASP 6.6.1 (our patched build) of ordered supercells with the undoped lattice, on r²SCAN's structures (with rVV10 in a layered host), with no spin–orbit coupling. Our own script unfolds their bands onto the host's. The masses missed our check against measured plasma energies: for 10 pairs of host and dopant, HSE06's median error was 32%, and the meta-GGAs' 19 to 34%. In HSE06, Mo in In₂O₃ got no mass, and counts as a miss. P in Ge was within 1%, Sn in In₂O₃ about 10% too light, C in GaAs 45% too heavy, and Nb in SrTiO₃ 65% too light. Two labs' masses for Al in ZnO themselves differ by a factor of 1.8. Between two shapes of cell, for 120 donors and acceptors in r²SCAN, the dopant's effect on the Fermi level differed by a median of 0.006 eV (2% of its depth), and for one in ten by over 0.04 eV (9%). Its effect on the mass differed by under 4% of the mass for nine in ten."], "members": [{"member": "1.56% of the In sites (2.3×10²⁰ cm⁻³)", "r²SCAN": 0.359, "TASK": 0.349, "LAK": 0.367}, {"member": "3.12% of the In sites (4.5×10²⁰ cm⁻³)", "HSE06": 0.362, "r²SCAN": 0.369, "TASK": 0.358, "LAK": 0.374}, {"member": "6.25% of the In sites (9.0×10²⁰ cm⁻³)", "HSE06": 0.386, "r²SCAN": 0.396, "TASK": 0.383, "LAK": 0.4}], "agreement": {"margin": 0.03, "all methods": {"on_each_member's_sign": {"agree": 3, "disagree": 0}, "on_each_pair's_order": {"agree": 1, "disagree": 0, "too_close_to_tell": 2}}, "TASK against r²SCAN": {"on_each_member's_sign": {"agree": 3, "disagree": 0}, "on_each_pair's_order": {"agree": 1, "disagree": 0, "too_close_to_tell": 2}, "mean_difference": -0.0113, "mean_absolute_difference_as_percent_of_the_mean_size": 3.0, "mean_absolute_difference_in_changes_between_members_as_percent_of_their_mean_size": null}, "LAK against r²SCAN": {"on_each_member's_sign": {"agree": 3, "disagree": 0}, "on_each_pair's_order": {"agree": 1, "disagree": 0, "too_close_to_tell": 2}, "mean_difference": 0.00567, "mean_absolute_difference_as_percent_of_the_mean_size": 1.5, "mean_absolute_difference_in_changes_between_members_as_percent_of_their_mean_size": null}, "HSE06 against r²SCAN": {"on_each_member's_sign": {"agree": 2, "disagree": 0}, "on_each_pair's_order": {"agree": 0, "disagree": 0, "too_close_to_tell": 1}, "mean_difference": -0.0085, "mean_absolute_difference_as_percent_of_the_mean_size": 2.2, "mean_absolute_difference_in_changes_between_members_as_percent_of_their_mean_size": null}}}, {"quantity": "the holes' optical mass over that of the undoped host's rigid bands with as many, less one, in %", "methods_and_checks": ["Plane-wave PAW calculations in VASP 6.6.1 (our patched build) of ordered supercells with the undoped lattice, on r²SCAN's structures (with rVV10 in a layered host), with no spin–orbit coupling. Our own script unfolds their bands onto the host's. Between two shapes of cell, for 120 donors and acceptors in r²SCAN, the dopant's effect on the Fermi level differed by a median of 0.006 eV (2% of its depth), and for one in ten by over 0.04 eV (9%). Its effect on the mass differed by under 4% of the mass for nine in ten."], "members": [{"member": "1.56% of the In sites (2.3×10²⁰ cm⁻³)", "r²SCAN": 1.0, "TASK": 2.0, "LAK": 2.0}, {"member": "3.12% of the In sites (4.5×10²⁰ cm⁻³)", "HSE06": 0.0, "r²SCAN": 1.0, "TASK": 1.0, "LAK": 1.0}, {"member": "6.25% of the In sites (9.0×10²⁰ cm⁻³)", "HSE06": 0.0, "r²SCAN": 0.0, "TASK": 0.0, "LAK": 0.0}], "agreement": {"margin": 8.0, "all methods": {"on_each_member's_sign": {"agree": 0, "disagree": 0, "too_close_to_tell": 3}, "on_each_pair's_order": {"agree": 0, "disagree": 0, "too_close_to_tell": 3}}, "TASK against r²SCAN": {"on_each_member's_sign": {"agree": 0, "disagree": 0, "too_close_to_tell": 3}, "on_each_pair's_order": {"agree": 0, "disagree": 0, "too_close_to_tell": 3}, "mean_difference": 0.333, "mean_absolute_difference_as_percent_of_the_mean_size": null, "mean_absolute_difference_in_changes_between_members_as_percent_of_their_mean_size": null}, "LAK against r²SCAN": {"on_each_member's_sign": {"agree": 0, "disagree": 0, "too_close_to_tell": 3}, "on_each_pair's_order": {"agree": 0, "disagree": 0, "too_close_to_tell": 3}, "mean_difference": 0.333, "mean_absolute_difference_as_percent_of_the_mean_size": null, "mean_absolute_difference_in_changes_between_members_as_percent_of_their_mean_size": null}, "HSE06 against r²SCAN": {"on_each_member's_sign": {"agree": 0, "disagree": 0, "too_close_to_tell": 2}, "on_each_pair's_order": {"agree": 0, "disagree": 0, "too_close_to_tell": 1}, "mean_difference": -0.5, "mean_absolute_difference_as_percent_of_the_mean_size": null, "mean_absolute_difference_in_changes_between_members_as_percent_of_their_mean_size": null}}}, {"quantity": "the rise of the vertical absorption edge with holes, at the undoped lattice, in eV", "methods_and_checks": ["Plane-wave PAW calculations in VASP 6.6.1 (our patched build) of ordered supercells with the undoped lattice, on r²SCAN's structures (with rVV10 in a layered host), with no spin–orbit coupling. Our own script unfolds their bands onto the host's. None of these functionals has the carriers' dynamical screening, which narrows a real doped crystal's gap, and only the hybrid has part of their exchange. The rise of the absorption edge, or of the Fermi level over the valence edge, missed our check: for 10 donors in oxides and GaN, HSE06's was always above the measured one, by a median of 0.24 eV, or 82%, and the meta-GGAs' by 0.23 to 0.29 eV. It had the right order in 39 of the 41 pairs of one lab's samples that differ by over 0.05 eV."], "members": [{"member": "1.56% of the In sites (2.3×10²⁰ cm⁻³)", "r²SCAN": 0.242, "TASK": 0.246, "LAK": 0.227}, {"member": "3.12% of the In sites (4.5×10²⁰ cm⁻³)", "HSE06": 0.374, "r²SCAN": 0.386, "TASK": 0.395, "LAK": 0.363}, {"member": "6.25% of the In sites (9.0×10²⁰ cm⁻³)", "HSE06": 0.585, "r²SCAN": 0.596, "TASK": 0.612, "LAK": 0.56}], "agreement": {"margin": 0.03, "all methods": {"on_each_member's_sign": {"agree": 3, "disagree": 0}, "on_each_pair's_order": {"agree": 3, "disagree": 0}}, "TASK against r²SCAN": {"on_each_member's_sign": {"agree": 3, "disagree": 0}, "on_each_pair's_order": {"agree": 3, "disagree": 0}, "mean_difference": 0.00967, "mean_absolute_difference_as_percent_of_the_mean_size": 2.4, "mean_absolute_difference_in_changes_between_members_as_percent_of_their_mean_size": 3.4}, "LAK against r²SCAN": {"on_each_member's_sign": {"agree": 3, "disagree": 0}, "on_each_pair's_order": {"agree": 3, "disagree": 0}, "mean_difference": -0.0247, "mean_absolute_difference_as_percent_of_the_mean_size": 6.0, "mean_absolute_difference_in_changes_between_members_as_percent_of_their_mean_size": 5.9}, "HSE06 against r²SCAN": {"on_each_member's_sign": {"agree": 2, "disagree": 0}, "on_each_pair's_order": {"agree": 1, "disagree": 0}, "mean_difference": -0.0115, "mean_absolute_difference_as_percent_of_the_mean_size": 2.3, "mean_absolute_difference_in_changes_between_members_as_percent_of_their_mean_size": 0.5}}}, {"quantity": "the lattice's mean linear strain over the dopants' density, in Å³", "methods_and_checks": ["r²SCAN in VASP 6.6.1 (our patched build): the stress of an ordered supercell, relaxed at the undoped lattice, over the host's stiffness. Against measured lattices, for 17 dopants in Si, Ge, diamond, GaAs, GaSb and two oxides, the median error in the strain over the dopants' density was 0.25 Å³, or 9%, with every sign right, which passed our check. In those oxides, Nb's in SrTiO₃ was 1% too large, and Sn's in In₂O₃ 37% too small. It has no layered host."], "members": [{"member": "1.56% of the In sites (2.3×10²⁰ cm⁻³)", "r²SCAN": -1.37}, {"member": "3.12% of the In sites (4.5×10²⁰ cm⁻³)", "r²SCAN": -1.2}, {"member": "6.25% of the In sites (9.0×10²⁰ cm⁻³)", "r²SCAN": -1.25}]}]}